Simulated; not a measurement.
{"formula": "Sc4GeSe3", "space_group": "I4/mmm", "property": "phonon spectrum", "method": {"name": "harmonic phonons by finite displacements in r²SCAN", "program": "The DFT code for the forces and phonopy 4.13 for the interpolation, with our own scripts for the force constants and sums", "known_error": "In our tests on crystals that r²SCAN makes metals without moments, the entropy at 298 K was typically 2% from the measured one and at worst 13% too low (13 crystals), the highest optical frequency at Γ, without any longitudinal shift, typically 4% and at worst 14% (14), and the zone's boundary wasn't tested."}, "notes": ["The force constants are from frozen waves at 4 distinct wavevectors, on a superlattice that is at least 10 Å across.", "The electrons are smeared by 0.15 eV, which weakens any anomaly that comes from the Fermi surface.", "The sums over the modes are given whether or not the crystal survives to each temperature, and leave out anharmonicity, thermal expansion and the electrons' part.", "The k-points can move a metal's low modes far: in our tests a denser mesh raised one by half in one metal, and made a large imaginary one real in another.", "An instability that the Fermi surface causes between the calculated wavevectors could be missed, as could a weak one to a uniform strain.", "The Debye temperature is that of a Debye spectrum with the same mean frequency, and can lie far from the usual one, which rests on the sound waves.", "The dispersion's lines are in the reciprocal axes of the conventional cell, and run from Γ up to the wave that doubles the primitive cell. A point with * is interpolated, which is least sure for the lowest branches, and can make a real mode imaginary.", "Wavevectors q are in the reciprocal axes of the conventional cell."], "structure": {"cell": {"a": 5.463, "c": 11.009}, "sites": [["Sc", "4c", 0, 0.5, 0], ["Sc", "4e", 0, 0, 0.2401], ["Ge", "2a", 0, 0, 0], ["Se", "2b", 0, 0, 0.5], ["Se", "4d", 0, 0.5, 0.25]], "relaxed_in": "r²SCAN", "starting_structure": "a calculated one from the Alexandria database"}, "values": {"has_imaginary_modes": false, "highest_frequency_cm-1": 259, "optical_frequencies_at_gamma_cm-1": [98, 98, 104, 104, 108, 117, 117, 159, 167, 172, 200, 228, 230, 230, 233, 233, 237, 237, 251, 251, 257], "frequencies_at_zone_boundary_cm-1": {"q = (0, 0, 1)": [72, 72, 72, 72, 91, 96, 96, 100, 115, 115, 143, 163, 177, 188, 226, 231, 231, 233, 233, 241, 241, 249, 249, 250], "q = (1/2, 0, 1/2)": [82, 83, 99, 104, 111, 112, 135, 136, 161, 164, 171, 172, 174, 182, 191, 198, 214, 216, 221, 230, 237, 237, 251, 256], "q = (1/2, 1/2, 0)": [97, 97, 145, 158, 160, 161, 162, 162, 166, 168, 172, 173, 177, 182, 186, 189, 191, 196, 200, 211, 219, 228, 236, 259]}, "dispersion_cm-1": {"(ζ, 0, 0)": {"ζ = 0": [0, 0, 0, 98, 98, 104, 104, 108, 117, 117, 159, 167, 172, 200, 228, 230, 230, 233, 233, 237, 237, 251, 251, 257], "ζ = 1/4*": [36, 40, 92, 101, 103, 112, 114, 121, 128, 144, 157, 167, 177, 199, 215, 219, 221, 229, 230, 235, 236, 237, 251, 258], "ζ = 1/2*": [69, 72, 96, 101, 110, 114, 146, 154, 159, 163, 169, 175, 178, 185, 192, 193, 197, 212, 229, 230, 235, 239, 251, 257], "ζ = 3/4*": [81, 82, 89, 92, 103, 109, 111, 114, 117, 140, 152, 166, 180, 195, 214, 219, 220, 228, 230, 234, 235, 241, 249, 253], "ζ = 1": [72, 72, 72, 72, 91, 96, 96, 100, 115, 115, 143, 163, 177, 188, 226, 231, 231, 233, 233, 241, 241, 249, 249, 250]}, "(ζ, ζ, 0)": {"ζ = 0": [0, 0, 0, 98, 98, 104, 104, 108, 117, 117, 159, 167, 172, 200, 228, 230, 230, 233, 233, 237, 237, 251, 251, 257], "ζ = 1/8*": [26, 44, 59, 106, 107, 109, 109, 111, 124, 125, 158, 167, 175, 200, 225, 228, 230, 230, 230, 231, 233, 246, 248, 258], "ζ = 1/4*": [52, 86, 110, 113, 120, 124, 126, 136, 140, 143, 158, 167, 180, 199, 212, 215, 218, 221, 222, 229, 231, 232, 241, 259], "ζ = 3/8*": [76, 110, 126, 142, 142, 147, 147, 156, 159, 164, 169, 172, 179, 190, 192, 193, 203, 207, 214, 214, 227, 229, 236, 259], "ζ = 1/2": [97, 97, 145, 158, 160, 161, 162, 162, 166, 168, 172, 173, 177, 182, 186, 189, 191, 196, 200, 211, 219, 228, 236, 259]}, "(0, 0, ζ)": {"ζ = 0": [0, 0, 0, 98, 98, 104, 104, 108, 117, 117, 159, 167, 172, 200, 228, 230, 230, 233, 233, 237, 237, 251, 251, 257], "ζ = 1/4*": [21, 21, 44, 95, 95, 103, 103, 114, 117, 117, 146, 149, 191, 200, 226, 230, 230, 233, 233, 238, 238, 251, 251, 255], "ζ = 1/2*": [40, 40, 83, 89, 89, 101, 101, 117, 117, 124, 128, 132, 195, 210, 220, 230, 230, 233, 233, 239, 239, 250, 250, 250], "ζ = 3/4*": [58, 58, 82, 82, 98, 98, 98, 106, 116, 116, 126, 153, 182, 204, 222, 231, 231, 233, 233, 240, 240, 249, 249, 249], "ζ = 1": [72, 72, 72, 72, 91, 96, 96, 100, 115, 115, 143, 163, 177, 188, 226, 231, 231, 233, 233, 241, 241, 249, 249, 250]}}, "density_of_states": {"bin_width_cm-1": 20, "percent_of_modes": [0, 0, 1, 2, 6, 13, 11, 10, 8, 9, 12, 20, 8]}, "mean_frequency_cm-1": 172, "mean_frequency_by_element_cm-1": {"Sc": 184, "Ge": 179, "Se": 155}, "debye_temperature_of_the_mean_frequency_K": 331, "widest_gap_cm-1": 0, "zero_point_energy_meV_per_atom": 32.0, "vibrational_free_energy_meV_per_atom": {"50 K": 32, "100 K": 29, "200 K": 12, "298 K": -16, "600 K": -145, "1000 K": -376}, "vibrational_entropy_J_per_K_mol_atoms": {"50 K": 2.3, "100 K": 9.6, "200 K": 22.8, "298 K": 31.8, "600 K": 48.7, "1000 K": 61.3}, "isochoric_heat_capacity_J_per_K_mol_atoms": {"50 K": 5.9, "100 K": 15.3, "200 K": 21.8, "298 K": 23.4, "600 K": 24.6, "1000 K": 24.8}, "isochoric_specific_heat_at_298_K_J_per_g_K": 0.383, "mean_on_site_force_constant_N_per_m": {"Sc": 97, "Ge": 154, "Se": 123}, "rms_displacement_along_one_axis_at_298_K_Å": {"Sc": 0.088, "Ge": 0.076, "Se": 0.079}, "rms_displacement_along_one_axis_at_0_K_Å": {"Sc": 0.048, "Ge": 0.039, "Se": 0.04}, "rms_displacement_by_axis_at_298_K_Å": {"Sc": {"c": 0.089, "perpendicular to c": 0.088}, "Ge": {"c": 0.078, "perpendicular to c": 0.074}, "Se": {"c": 0.081, "perpendicular to c": 0.077}}}, "ground_state": {"method": "r²SCAN", "program": "dft", "energy_above_hull_meV_per_atom": 0, "magnetic_order": "none"}, "notes_on_the_results": {"notes": ["The zone's boundary is listed only where a wave doubles the cell. The softest mode there has 65% of its kinetic energy on Se and 35% on Sc, and moves the atoms mostly perpendicular to c.", "The spectrum has no gap wider than 6 cm⁻¹."]}, "run_times": {"this_property": ["r²SCAN single point (8 atoms, 600 k-points): 41 s on 4 vCPUs (Intel Xeon).", "r²SCAN single point, 26 runs: from 40 s (8 atoms, 600 k-points) to 2.5 min (16 atoms, 300 k-points) on 16 vCPUs (Intel Xeon), summing to 37 min.", "phonopy, phonon spectrum and thermal properties from given force constants (8 atoms): 2 s on 4 vCPUs (AMD EPYC).", "phonopy, phonon density of states from given force constants (8 atoms): 2 s on 4 vCPUs (AMD EPYC).", "phonopy, phonon dispersion from given force constants (8 atoms): 1 s on 4 vCPUs (AMD EPYC).", "Together these used 9.9 vCPU-hours."]}}